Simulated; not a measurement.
{"formula": "Rb3ScF6", "space_group": "Fm-3m", "property": "effective masses", "method": {"name": "r²SCAN without spin–orbit coupling or phonons, as the bare bands' conductivity masses, averaged over each edge's carriers at 300 K", "program": "The DFT code and BoltzTraP2 26.3.1", "known_error": "We have no test on bands as narrow as its holes', whose masses depend strongly on the functional, and whose real carriers often hop as small polarons, while in our tests the electrons' masses of 12 semiconductors were 8% off HSE06's."}, "notes": ["The distance to the next band is the least at one k-point, among the states within 0.1 eV of the edge.", "The remaining notes are on the crystal's structure and ground state.", "The gap of a halide in r²SCAN is typically 25 to 35% too narrow, by our tests."], "values": {"electron_mass_mₑ": 0.54, "electron_density_of_states_mass_mₑ": 0.53, "effective_density_of_conduction_states_at_300_K_per_cm3": 9.7e+18, "conduction_bottom_at": "Γ", "distance_to_the_next_conduction_band_eV": 0.9, "hole_mass_mₑ": 13, "hole_density_of_states_mass_mₑ": 31, "effective_density_of_valence_states_at_300_K_per_cm3": 4.3e+21, "valence_top_at": "Γ", "distance_to_the_next_valence_band_eV": 0.0}, "structure": {"cell": {"a": 9.254}, "sites": [["Rb", "4a", 0, 0, 0], ["Rb", "8c", 0.25, 0.25, 0.25], ["Sc", "4b", 0.5, 0.5, 0.5], ["F", "24e", 0.2828, 0, 0]], "relaxed_in": "r²SCAN", "starting_structure": "a calculated one from the Open Quantum Materials Database"}, "ground_state": {"method": "r²SCAN", "program": "dft", "energy_above_hull_meV_per_atom": 30, "magnetic_order": "none"}, "notes_on_the_results": {"notes": ["Three bands meet at the valence top.", "The remaining notes are on the crystal's structure and ground state.", "The crystal lies 30 meV per atom above another structure of this formula, one built by analogy with a form of Na₃ScF₆, in space group P2_1/c."]}, "run_times": {"this_property": ["r²SCAN single point with band energies, 4 runs (10 atoms, 4×4×4 k-mesh): from 6 s (bands at 20 k-points) to 14 s (bands at 108 k-points) on 4 vCPUs (AMD EPYC), summing to 38 s.", "r²SCAN single point with band energies, 2 runs (10 atoms, 4×4×4 k-mesh, bands at 320 k-points): 9 to 10 s each on 16 vCPUs (AMD EPYC).", "BoltzTraP2, band interpolation and Boltzmann transport (10 atoms, 10 bands, 176 irreducible k-points): 5 s on 4 vCPUs (AMD EPYC).", "Together these used 7.9 vCPU-minutes."]}}